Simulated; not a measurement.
{"formula": "CsAuBrCl2", "space_group": "I4/mmm", "property": "Mössbauer parameters", "of": {"nucleus": "197Au"}, "method": {"name": "r²SCAN+rVV10", "program": "dft", "known_error": "Those of linear gold(I) were 11 to 38% too small, and those of square-planar gold(III) up to 1.9 mm/s off, most of all where the measured one is near zero."}, "notes": ["Spin–orbit coupling is left out, which can move the gradients at and beside Au. In our tests it moved some heavy elements' by next to nothing, and Bi's in Bi₂Se₃ by over half."], "caution": "The crystal's structure or ground state is in some doubt; see the notes after the results.", "values": {"sites": {"Au1": {"isomer_shift_mm_per_s": null, "quadrupole_splitting_mm_per_s": -3.37, "Vzz_1e21_V_per_m2": -31.8, "asymmetry": 0, "Vzz_axis": "along c (towards a neighbouring Br)"}, "Au2": {"isomer_shift_mm_per_s": null, "quadrupole_splitting_mm_per_s": 0.33, "Vzz_1e21_V_per_m2": 3.08, "asymmetry": 0, "Vzz_axis": "along c"}}}, "structure": {"cell": {"a": 7.409, "c": 11.186}, "sites": [["Cs", "4d", 0, 0.5, 0.25], ["Au", "2a", 0, 0, 0], ["Au", "2b", 0, 0, 0.5], ["Br", "4e", 0, 0, 0.2177], ["Cl", "8h", 0.2763, 0.2763, 0]], "relaxed_in": "r²SCAN+rVV10", "starting_structure": "a calculated one from the Open Quantum Materials Database"}, "ground_state": {"method": "r²SCAN+rVV10", "program": "dft", "energy_above_hull_meV_per_atom": 15, "magnetic_order": "none"}, "notes_on_the_results": {"notes": ["The parameters are for atoms at rest. Velocities are for the γ ray of 77.3 keV. The splitting has the sign of eQVzz, for the ground level's tabulated quadrupole moment Q of +547 mb (Stone, IAEA, INDC(NDS)-0833, 2021). A site's number counts its element's sites in the structure's order.", "At Au1 the isomer shift comes out as −0.60 mm/s.", "At Au2 the isomer shift comes out as −0.15 mm/s.", "By Löwdin's projections in the DFT code, Au1's d orbitals hold 9.63 electrons, and dxy + dx²−y² − (dxz + dyz)/2 − dz² is +0.20, with z along the axis of Vzz; Au2's d orbitals hold 9.33 electrons, and dxy + dx²−y² − (dxz + dyz)/2 − dz² is −0.49, with z along the axis of Vzz. These counts move charge from anions to cations, so they compare only between sites with like neighbours, and to about 0.03 electron. A positive imbalance makes Vzz more positive, but uneven p orbitals, which aren't counted, often outweigh it.", "The isomer shift is against a source in Pt, from the density at the nucleus by a straight line that is fitted to the measured shifts of 12 sites. It misses those by nearly a fifth of their range, so the shift isn't given as a value.", "The remaining notes are on the crystal's structure and ground state.", "In our tests on compounds of Rh, Ir, Pd, Pt or Au with oxygen or a halogen, so narrow a gap in r²SCAN+rVV10 was typically 45 to 65% narrower than HSE06's, which may itself be too wide."]}, "run_times": {"this_property": ["r²SCAN+rVV10 single point with electric field gradients (10 atoms, 5×5×5 k-mesh): 26 s on 4 vCPUs (Intel Xeon).", "r²SCAN+rVV10 single point (10 atoms, 5×5×5 k-mesh): 21 s on 4 vCPUs (Intel Xeon).", "Together these used 3.1 vCPU-minutes."]}}